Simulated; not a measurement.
{"material": "amorphous SiO₂/largely crystalline HfO₂ with an oxide layer of 75% Cs and 25% Ga", "family": "dipole layers between amorphous silica and largely crystalline hafnia", "design": {"dopant": "Ga", "codopant": "Cs", "share": 75}, "added_cations_1e14_per_cm2": {"Cs": 5.44, "Ga": 1.81}, "method": "Learned potentials made this structure. NEP89 quenched the two films, and PET-MAD relaxed them, and then, with every mass set to 25 u, melted the middle of the stack at 5000 K, held it at 3200 K for 4.5 ps, cooled it to 1400 K in 9 ps and then to 100 K, and relaxed it. r²SCAN at 500 eV (PAW, Γ point, dipole correction) then relaxed it for up to 12 steps, towards 0.12 eV/Å. Atoms tagged 0 stayed where the potentials put them, and those tagged 2 moved as one body. The undoped stacks' and crystalline oxides' values were calculated beforehand in the DFT code, with the same PAW files. A threshold shift is the vacuum step of a blank, which is the same stack with a layer of HfO₂, less this stack's.", "check_against_measurements": "This method missed its check: for six elements, differences between mean shifts were 0.32 V off, where 0.25 was allowed and predicting no change gives 0.44. That supports a large change's direction, and not its size. The other quantities are unchecked. No measured shift was compared for Cs. No measured shift was compared for Ga.", "limits": "There is no silicon channel, gate metal or fixed charge, and the layer was put at the interface by hand. The potentials have no explicit long-range electrostatics. PET-MAD's energies favour large dipoles more than r²SCAN's do, so it probably exaggerates differences between layers. The slab's free faces can set its gap. The melt's height is fixed by an assumed volume for each oxide, which the added thickness mostly repeats.", "note": "This is one small glass. Its step scatters from glass to glass by 0.6 to 1.2 V, depending on the layer, so only the mean of many is a prediction. A state's shares are as the DFT code divides it among the atoms, and another division would give other shares.", "zero_of_the_shifts": "The blank only adds HfO₂ to HfO₂, which should shift nothing, yet its vacuum step lies 0.26 ± 0.05 V from that of the stack with no layer, for an unknown cause. So the zero of these shifts is unsure by about that much, and those from the blank were mostly more negative than the measured ones.", "threshold_shift_of_all_cells_V": {"mean": -1.679, "standard_error": 0.126, "cells": 123, "mean_from_the_stack_with_no_layer": -1.419}, "r2SCAN": {"vacuum_step_hafnia_less_silica_eV": -1.445, "slab_gap_eV": 3.48, "highest_filled_state_shares": {"Si": 0.04, "O": 0.95, "Hf": 0.0, "Ga": 0.0, "Cs": 0.01}, "lowest_empty_state_shares": {"Si": 0.0, "O": 0.39, "Hf": 0.61, "Ga": 0.0, "Cs": 0.0}, "threshold_shift_V": -0.339, "largest_force_left_eV_per_angstrom": 0.089, "dopants": {"Cs": {"effective_coordination_number": 4.56, "oxygen_bond_angstrom": 3.04, "share_of_its_oxygens_on_Si": 0.6, "share_of_its_oxygens_on_Hf": 0.4}, "Ga": {"effective_coordination_number": 3.89, "oxygen_bond_angstrom": 1.852, "share_of_its_oxygens_on_Si": 0.29, "share_of_its_oxygens_on_Hf": 0.71}}, "Si_O_Si_bridges": 45, "oxygens_on_one_Si": 6, "O_O_bonds": 0}, "structure_from_the_learned_potentials": {"cell_angstrom": [10.5, 10.5, 30.0], "elements": "Si Si Si O O Si O Si O O O O O Si O Si O Si O O O Si O O Si O O O O O Si Si Si O Si Si O Si O O O O Si O Si O O O O O Si Si O O O Si Si O O O Si O O Si O O O O O O O O O O Hf O Hf Hf Hf O O Hf O O O O O O Hf Hf O Hf Hf O O Hf Hf O O Hf Hf Hf O O O Hf O Hf O Hf Hf O O O O O Hf O O Hf O O O O O O O O O O Hf O O O O O Hf O O Hf O O O Hf Ga Cs O Cs Cs O Cs O O Cs Cs O Ga O", "tags": "01111111100001010101110111110010001100111110011111000000000100001001011121112222112112211221212212122121211122121112112211112121121122212122222111111111111111", "positions_angstrom": [[6.223, 4.49, 6.518], [6.459, 4.35, 9.583], [8.549, 2.813, 10.607], [0.646, 9.853, 13.776], [2.779, 0.976, 19.075], [1.522, 5.759, 10.256], [1.089, 4.932, 8.992], [7.135, 2.802, 13.349], [2.964, 6.374, 9.828], [4.187, 0.811, 5.868], [7.568, 8.087, 5.97], [6.368, 3.982, 8.046], [7.666, 4.291, 5.77], [4.872, 2.371, 11.4], [9.73, 7.758, 7.451], [2.998, 4.749, 12.561], [4.166, 2.169, 8.062], [10.175, 9.046, 12.679], [9.373, 4.705, 7.705], [8.366, 2.494, 12.175], [2.774, 4.505, 14.084], [1.045, 8.381, 14.486], [4.89, 8.663, 6.323], [2.488, 8.05, 15.098], [7.16, 8.972, 11.981], [5.859, 5.787, 9.884], [6.955, 10.16, 10.844], [5.79, 1.974, 12.681], [3.679, 10.112, 8.161], [10.27, 10.38, 7.178], [7.451, 0.126, 9.377], [9.988, 9.17, 8.192], [6.169, 7.696, 6.778], [6.127, 0.39, 8.343], [6.249, 7.344, 9.909], [3.619, 7.298, 10.997], [9.416, 6.224, 5.421], [9.2, 7.764, 5.916], [10.078, 3.168, 10.129], [0.504, 7.017, 10.423], [0.087, 8.208, 15.781], [0.133, 9.489, 11.194], [1.118, 8.514, 10.34], [8.571, 9.499, 8.869], [10.389, 3.931, 8.717], [6.062, 8.808, 13.072], [8.148, 1.581, 9.619], [5.738, 3.157, 10.331], [1.623, 4.904, 11.629], [7.534, 2.037, 14.73], [9.216, 4.729, 6.075], [3.746, 9.859, 6.541], [6.428, 7.874, 8.402], [5.076, 3.48, 5.913], [2.205, 9.547, 6.001], [0.645, 10.102, 5.845], [0.906, 2.618, 6.176], [0.977, 9.071, 8.812], [0.717, 1.18, 5.373], [4.924, 8.057, 10.508], [3.995, 2.358, 6.442], [5.842, 6.102, 6.48], [2.51, 2.918, 6.05], [4.596, 0.791, 8.824], [4.332, 1.097, 10.449], [0.59, 2.769, 7.796], [10.373, 3.712, 5.499], [2.531, 8.53, 11.142], [10.183, 8.895, 5.15], [8.609, 9.214, 12.778], [7.949, 4.26, 10.166], [0.308, 7.595, 13.212], [9.721, 4.685, 23.028], [10.095, 3.84, 19.777], [9.53, 2.168, 20.709], [7.39, 1.05, 17.67], [0.972, 0.55, 23.321], [6.221, 8.458, 24.418], [2.717, 3.212, 24.42], [6.221, 9.932, 23.029], [7.67, 3.08, 20.204], [9.448, 7.336, 20.677], [6.221, 1.96, 22.835], [10.154, 9.102, 20.273], [2.427, 9.175, 20.332], [4.469, 1.915, 24.793], [0.971, 1.92, 24.793], [4.352, 0.71, 21.243], [8.017, 10.185, 19.041], [9.721, 3.214, 24.42], [2.722, 9.935, 23.034], [8.266, 4.599, 18.961], [6.218, 3.211, 24.42], [4.764, 3.045, 20.226], [0.971, 7.168, 24.794], [9.724, 8.463, 24.422], [4.145, 9.869, 19.305], [2.721, 1.962, 22.835], [1.201, 5.853, 17.149], [4.471, 0.548, 23.32], [4.469, 5.797, 23.313], [0.967, 10.353, 19.541], [6.224, 7.209, 22.831], [4.455, 5.933, 21.231], [7.967, 1.916, 24.791], [2.034, 7.79, 17.135], [8.567, 9.047, 17.582], [2.952, 2.295, 20.616], [7.972, 7.165, 24.787], [0.97, 5.802, 23.317], [6.26, 6.837, 20.569], [0.967, 4.362, 24.847], [9.735, 0.954, 19.128], [0.996, 6.302, 21.011], [3.714, 8.875, 17.635], [4.47, 4.356, 24.841], [1.025, 5.292, 19.076], [8.017, 0.734, 21.172], [9.727, 1.964, 22.837], [2.722, 8.461, 24.42], [2.234, 3.768, 19.488], [4.783, 8.228, 20.266], [1.019, 9.459, 17.72], [7.652, 8.3, 20.194], [7.969, 4.358, 24.843], [8.01, 5.895, 21.235], [9.723, 9.935, 23.033], [6.582, 5.715, 18.965], [0.973, 1.26, 21.11], [6.22, 4.682, 23.028], [2.978, 7.274, 20.764], [9.599, 6.224, 19.009], [4.472, 7.163, 24.787], [2.72, 7.212, 22.833], [9.732, 7.214, 22.834], [2.582, 6.727, 18.915], [7.97, 5.797, 23.316], [8.447, 3.71, 17.222], [2.718, 4.684, 23.032], [7.971, 0.547, 23.32], [4.473, 9.605, 24.845], [7.97, 9.607, 24.846], [0.973, 9.61, 24.85], [6.145, 1.746, 20.719], [9.922, 9.752, 16.636], [9.312, 5.484, 14.842], [6.898, 4.341, 13.524], [1.54, 2.799, 16.097], [5.385, 6.491, 14.582], [6.003, 0.139, 19.432], [1.316, 1.66, 11.923], [7.428, 7.668, 10.96], [3.763, 6.234, 12.236], [4.641, 4.19, 17.633], [5.501, 10.4, 15.309], [3.688, 3.396, 11.845], [8.333, 1.967, 16.431], [9.871, 0.963, 16.081]]}, "structure_after_r2SCAN": {"cell_angstrom": [10.5, 10.5, 30.0], "elements": "Si Si Si O O Si O Si O O O O O Si O Si O Si O O O Si O O Si O O O O O Si Si Si O Si Si O Si O O O O Si O Si O O O O O Si Si O O O Si Si O O O Si O O Si O O O O O O O O O O Hf O Hf Hf Hf O O Hf O O O O O O Hf Hf O Hf Hf O O Hf Hf O O Hf Hf Hf O O O Hf O Hf O Hf Hf O O O O O Hf O O Hf O O O O O O O O O O Hf O O O O O Hf O O Hf O O O Hf Ga Cs O Cs Cs O Cs O O Cs Cs O Ga O", "tags": "01111111100001010101110111110010001100111110011111000000000100001001011121112222112112211221212212122121211122121112112211112121121122212122222111111111111111", "positions_angstrom": [[6.223, 4.49, 6.518], [6.431, 4.356, 9.584], [8.521, 2.806, 10.572], [0.52, 9.896, 13.747], [2.342, 1.054, 18.962], [1.486, 5.778, 10.272], [1.083, 4.929, 9.011], [7.029, 2.8, 13.249], [2.928, 6.394, 9.86], [4.187, 0.811, 5.868], [7.568, 8.087, 5.97], [6.368, 3.982, 8.046], [7.666, 4.291, 5.77], [4.802, 2.385, 11.353], [9.73, 7.758, 7.451], [2.962, 4.754, 12.571], [4.166, 2.169, 8.062], [10.057, 9.126, 12.617], [9.373, 4.705, 7.705], [8.297, 2.453, 12.127], [2.721, 4.436, 14.082], [0.821, 8.398, 14.441], [4.89, 8.663, 6.323], [2.233, 7.997, 15.066], [7.07, 9.025, 11.956], [5.831, 5.792, 9.89], [6.892, 10.193, 10.805], [5.699, 1.95, 12.625], [3.679, 10.112, 8.161], [10.27, 10.38, 7.178], [7.446, 0.13, 9.355], [9.988, 9.17, 8.192], [6.169, 7.696, 6.778], [6.127, 0.39, 8.343], [6.21, 7.35, 9.908], [3.583, 7.309, 11.033], [9.416, 6.224, 5.421], [9.2, 7.764, 5.916], [10.058, 3.173, 10.127], [0.461, 7.032, 10.414], [-0.196, 8.242, 15.694], [0.079, 9.527, 11.146], [1.089, 8.525, 10.346], [8.571, 9.499, 8.869], [10.389, 3.931, 8.717], [5.969, 8.834, 13.039], [8.151, 1.583, 9.567], [5.694, 3.156, 10.299], [1.577, 4.942, 11.658], [7.366, 2.074, 14.649], [9.216, 4.729, 6.075], [3.746, 9.859, 6.541], [6.428, 7.874, 8.402], [5.076, 3.48, 5.913], [2.205, 9.547, 6.001], [0.645, 10.102, 5.845], [0.906, 2.618, 6.176], [0.977, 9.071, 8.812], [0.717, 1.18, 5.373], [4.875, 8.058, 10.492], [3.995, 2.358, 6.442], [5.842, 6.102, 6.48], [2.51, 2.918, 6.05], [4.596, 0.791, 8.824], [4.278, 1.097, 10.429], [0.59, 2.769, 7.796], [10.373, 3.712, 5.499], [2.482, 8.533, 11.186], [10.183, 8.895, 5.15], [8.504, 9.344, 12.734], [7.919, 4.258, 10.165], [0.125, 7.648, 13.134], [9.274, 4.81, 22.928], [9.655, 3.924, 19.69], [9.095, 2.249, 20.6], [7.016, 1.094, 17.534], [0.525, 0.675, 23.222], [5.774, 8.583, 24.318], [2.27, 3.337, 24.321], [5.774, 10.057, 22.929], [7.234, 3.154, 20.055], [9.015, 7.42, 20.577], [5.774, 2.085, 22.736], [9.712, 9.193, 20.199], [2.011, 9.274, 20.257], [4.022, 2.04, 24.694], [0.524, 2.045, 24.694], [3.921, 0.805, 21.14], [7.607, 10.25, 18.927], [9.274, 3.339, 24.321], [2.275, 10.06, 22.935], [7.854, 4.688, 18.845], [5.771, 3.336, 24.32], [4.318, 3.118, 20.094], [0.524, 7.293, 24.694], [9.277, 8.588, 24.323], [3.732, 9.964, 19.214], [2.274, 2.087, 22.735], [0.853, 5.86, 17.062], [4.024, 0.673, 23.22], [4.021, 5.922, 23.214], [0.541, 10.422, 19.46], [5.777, 7.334, 22.732], [4.023, 6.036, 21.134], [7.52, 2.041, 24.692], [1.675, 7.828, 17.08], [8.18, 9.095, 17.48], [2.516, 2.37, 20.509], [7.525, 7.29, 24.687], [0.523, 5.927, 23.218], [5.828, 6.933, 20.458], [0.52, 4.487, 24.747], [9.315, 1.03, 19.031], [0.564, 6.394, 20.922], [3.329, 8.952, 17.561], [4.022, 4.482, 24.742], [0.594, 5.366, 18.988], [7.576, 0.838, 21.074], [9.28, 2.09, 22.737], [2.275, 8.586, 24.321], [1.774, 3.823, 19.387], [4.355, 8.324, 20.172], [0.624, 9.474, 17.678], [7.222, 8.384, 20.082], [7.522, 4.483, 24.743], [7.571, 5.993, 21.135], [9.276, 10.06, 22.934], [6.176, 5.824, 18.85], [0.537, 1.341, 21.02], [5.773, 4.807, 22.929], [2.55, 7.381, 20.681], [9.188, 6.313, 18.907], [4.025, 7.288, 24.687], [2.273, 7.337, 22.734], [9.284, 7.339, 22.735], [2.168, 6.796, 18.845], [7.523, 5.922, 23.216], [8.081, 3.782, 17.126], [2.271, 4.81, 22.932], [7.524, 0.672, 23.221], [4.026, 9.73, 24.746], [7.522, 9.732, 24.746], [0.526, 9.736, 24.751], [5.712, 1.842, 20.607], [9.564, 9.764, 16.554], [9.328, 5.311, 14.536], [6.801, 4.351, 13.324], [1.302, 2.684, 16.143], [5.461, 6.515, 14.591], [5.587, 0.24, 19.316], [1.281, 1.692, 11.928], [7.372, 7.703, 10.97], [3.736, 6.237, 12.268], [4.124, 4.461, 17.553], [5.232, 10.468, 15.19], [3.633, 3.423, 11.798], [8.043, 2.023, 16.378], [9.58, 0.996, 16.057]]}, "run_times": ["melt and quench of 2 cells with the learned potential PET-MAD, 64 runs (158 atoms): 3,193 to 6,081 s each on 4 vCPUs (AMD EPYC).", "r²SCAN relaxation, 125 runs (158 atoms): 126 to 1,366 s each on 16 vCPUs (AMD EPYC, Intel Xeon).", "HSE06 single point, 4 runs (158 atoms): 643 to 978 s each on 16 vCPUs (AMD EPYC, Intel Xeon)."]}